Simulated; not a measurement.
{"formula": "RuTe2", "space_group": "Pnnm", "property": "point defect", "of": {"defect": "Se on Te's site"}, "method": {"name": "r²SCAN supercell at one k-point, searched from several starting structures in PBEsol, corrected for its size, and set against HSE06's band edges", "program": "VASP 6.6.1, with our DFT code for the band edges and the permittivity, and pydefect 0.10.1 for the correction", "known_error": "This sort of defect wasn't checked systematically, but donors' levels deeper than 0.1 eV were 0.4 eV from measured ones on average, and anion vacancies' 0.6 eV; formation energies were 0.5 eV off for Schottky and Frenkel pairs, nearly all in halides, and a like calculation of neutral oxygen vacancies was 0.8 eV off."}, "notes": ["Charges from +2 to −2 were calculated, in a supercell of 48 atoms whose images lie 10.7 Å apart. There, at one mean-value k-point, away from Γ, VASP relaxed 15 defect structures with PBEsol, and then, with r²SCAN, the best at each charge that the defect held. A relaxation stops, often at its first step in the second functional, once it is predicted to gain under 4 meV more in the first or 8 meV in the second, and that gain is counted. One that runs out of steps may have up to 50 meV left. The size correction (after Kumagai and Oba) uses a static permittivity of 19 to 28 by axis."], "caution": "Some of these results are doubtful; see the notes after them.", "values": {"host_band_gap_eV": 1.08, "stable_charges": [0], "transition_levels": [], "formation_energy_with_fermi_level_at_valence_band_top_eV": {"+2": 1.26, "0": 0.28}, "formation_energy_with_fermi_level_in_mid_gap_eV": 0.28, "growth_for_these_energies": {"favours_the_defect": "most", "chemical_potentials_from_elements_at_0_K_eV": {"Se": -0.19, "Te": 0.0}, "in_equilibrium_with": ["solid RuSe₂ from the Materials Project"]}}, "structure": {"cell": {"a": 5.334, "b": 6.441, "c": 4.039}, "sites": [["Ru", "2a", 0, 0, 0], ["Te", "4g", 0.2196, 0.3671, 0]], "relaxed_in": "r²SCAN", "starting_structure": "a measured one from the Crystallography Open Database"}, "ground_state": {"method": "r²SCAN", "program": "our DFT code", "energy_above_hull_meV_per_atom": 0, "magnetic_order": "none"}, "notes_on_the_results": {"notes": ["Aligned by the mean electrostatic potential, HSE06's valence-band top lies 0.29 eV below r²SCAN's, and its conduction-band bottom 0.26 eV above r²SCAN's, whose gap is 0.53 eV with the supercell's settings. These values leave out spin–orbit coupling, which narrows the ground state's gap by 0.06 eV. Unless it is said below, a deep level stays put while those edges move, so its depth changes by that edge's shift.", "The defect is neutral at every Fermi level, with no level in the gap. No positive state was found to be stable in the gap (though the crossing (+2/0) lies only 0.49 eV inside the valence band).", "At a charge of 0, it has 3 Ru at 2.58 to 2.60 Å and 1 Te at 2.85 Å, where Te had 3 Ru at 2.65 Å and 1 Te at 2.90 Å.", "At a charge of +2, where it isn't stable, the last carriers may be the band's own, which only so small a cell holds near the defect. An electron that might trap itself beside it wasn't sought. Only the nearest neighbours are listed, so longer bonds may be left out.", "The remaining notes are on the crystal's structure and ground state.", "Without spin–orbit coupling, a narrow gap in r²SCAN of a compound of Sb, Te, Hg or Tl can be too wide as well as too narrow."]}, "run_times": {"this_property": ["Our DFT code, r²SCAN single point (6 atoms, 72 k-points): 5 s on 4 vCPUs (Intel Xeon 6975P-C).", "Our DFT code, HSE06 single point with band energies (6 atoms, 128 k-points, bands at 5 k-points): 91 s on 16 vCPUs (AMD EPYC).", "Our DFT code, r²SCAN single point with band energies (6 atoms, 180 k-points, bands at 4 k-points): 10 s on 4 vCPUs (Intel Xeon Platinum 8488C).", "Our DFT code, r²SCAN DFPT Γ-point phonons, permittivity and Born charges with their ground state (6 atoms, 160 k-points, further k-points of its own for the field's response): 82 s on 4 vCPUs (AMD EPYC 9R45).", "pydefect, finite-size charge corrections, 13 runs: 3 s each on 4 vCPUs (AMD EPYC), summing to 39 s.", "Its runs, timed or not, include those on the perfect crystal, and any on an element, but not those behind its hull of competing phases."]}}